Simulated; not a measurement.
{"formula": "La2O2(CN2)", "space_group": "P-3m1", "property": "band gap under pressure", "method": {"name": "r²SCAN, from cells of slightly less and more volume with the shape and atoms relaxed, at 0 K", "program": "dft", "known_error": "In our tests of r²SCAN on nine mostly stiff crystals without moments, the gap's dE/d ln V was on average 1.0 eV from the measured one and its dE/dP 7 meV per GPa, though a soft crystal's error per GPa can be many times that."}, "notes": ["The remaining notes are on the crystal's structure and ground state.", "The gap in r²SCAN is typically 20 to 30% too narrow, by our tests."], "caution": "Some of these results are doubtful; see the notes after them.", "values": {"gap_slope_with_pressure_meV_per_GPa": 41.6, "gap_slope_with_log_volume_eV": -4.36, "least_direct_gap_slope_with_log_volume_eV": null, "hydrostatic_bulk_modulus_GPa": 105}, "structure": {"cell": {"a": 3.999, "c": 8.404}, "sites": [["La", "2d", "1/3", "2/3", 0.3173], ["C", "1a", 0, 0, 0], ["O", "2d", "1/3", "2/3", 0.6034], ["N", "2c", 0, 0, 0.1462]], "relaxed_in": "r²SCAN", "starting_structure": "a calculated one, made by putting other elements into a structure from the Materials Project or the Crystallography Open Database and relaxing it with the learned potential PET-OMat"}, "ground_state": {"method": "r²SCAN", "program": "dft", "energy_above_hull_meV_per_atom": 0, "band_gap_eV": 4.07, "magnetic_order": "none"}, "notes_on_the_results": {"notes": ["With 2% less and more volume (steps of 0.02 in ln V), and the shape and atoms relaxed, the pressure changes by +2.20 and −2.00 GPa, which is a bulk modulus of 105 GPa. Each 1% of volume changes a by 0.36% and c by 0.28%.", "The r²SCAN gap changes by +85 meV when squeezed and by −90 meV when stretched, so dE/d ln V is −4.36 eV and dE/dP is 41.6 meV per GPa.", "The least direct gap changes by +62 meV when squeezed and by −88 meV when stretched. Those make no single slope. The squeezed side alone gives a dE/d ln V of −3.09 eV and the stretched side −4.42, and neither counts as a result."]}, "run_times": {"this_property": ["r²SCAN relaxation in a fixed cell, 4 runs (7 atoms, 450 k-points): from 6 s (1 step) to 8 s (4 steps) on 16 vCPUs (AMD EPYC), summing to 27 s.", "r²SCAN relaxation in a fixed cell (7 atoms, 450 k-points, 3 steps): 12 s on 4 vCPUs (AMD EPYC).", "r²SCAN single point with band energies, 3 runs (7 atoms, 108 k-points): from 6 s (bands at 50 k-points) to 7 s (bands at 55 k-points) on 4 vCPUs (AMD EPYC), summing to 20 s.", "Together these used 9.3 vCPU-minutes."]}}